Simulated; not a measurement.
{"formula": "Sr5In3", "space_group": "I4/mcm", "property": "relaxed structure and formation energy", "method": {"name": "r²SCAN", "program": "dft", "known_error": "On alloys and other crystals with few anions or none in our tests, it missed measured formation enthalpies by 0.05 eV per atom and volumes by 1.5% on average. Its competing phases and elements may have used one too. Put on one zero, their energies agreed within 0.13 meV per atom in nine of ten, but about one magnetic run in fifty ended in another state."}, "notes": ["A learned potential took the relaxation's first steps, and DFT finished it. No distortion of lower symmetry was looked for, except any that an order of spins or orbitals brings, so the crystal may be unstable against one.", "The hull is built from a list of measured and predicted phases of these elements, in the same method. Most of those were relaxed by a learned potential and then loosely by DFT, which in a few left the potential's cell as it was.", "The states at the Fermi level are averaged over about 0.1 eV.", "A label such as Sr1 counts that element's sites, in the structure's order.", "The formation energy is relative to fcc Sr (ferromagnetic in r²SCAN, unlike the real metal; the moments lower it by about 8 meV per atom) and tetragonal In.", "Our list of phases has no other structure of this formula, so none was compared."], "caution": "Some of these results are doubtful; see the notes after them.", "values": {"formation_energy_eV_per_atom": -0.454, "energy_above_hull_meV_per_atom": 9, "cohesive_energy_eV_per_atom": 2.48, "band_gap_eV": 0.0, "states_at_fermi_level_per_eV_per_atom": 0.72, "unenhanced_sommerfeld_coefficient_mJ_per_K2_per_mol_of_atoms": 1.7, "density_g_per_cm3": 4.09, "volume_Å3_per_atom": 39.76, "magnetic_order": "ferromagnetic", "kind_of_order_is_decided_in_this_method": true, "net_moment_μB_per_formula_unit": 0.31, "dimensions_of_bonding": 3, "is_polar": false, "nearest_neighbours_Å": {"In–In": 2.82, "Sr–In": 3.53}, "neighbours": {"Sr1": "6 In (4 at 3.54 and 2 at 4.13 Å) and 8 Sr at 4.02 Å", "Sr2": "5 In (1 at 3.53, 2 at 3.54 and 2 at 3.67 Å) and 4 Sr (1 at 3.92, 2 at 4.02 and 1 at 4.40 Å)", "In1": "10 Sr (8 at 3.67 and 2 at 4.13 Å)", "In2": "1 In at 2.82 Å and 8 Sr (2 at 3.53 and 6 at 3.54 Å)"}, "lowest_mixture_of_other_formulas": [{"formula": "Sr3In2", "space_group": "C2/c", "share_of_atoms": 0.788, "formation_energy_eV_per_atom": -0.484, "structure_is_by_analogy": true}, {"formula": "Sr28In11", "space_group": "Imm2", "share_of_atoms": 0.212, "formation_energy_eV_per_atom": -0.388, "structure_is_from": "the Materials Project"}], "energy_above_that_mixture_meV_per_atom": 9}, "measured": ["Measured at an unlisted temperature: a = 8.744 Å and c = 16.429 Å (Zeitschrift für Naturforschung B 59, 619, 2004; COD 7222696). The relaxed volume is 1.3% larger. In the measured cell, the relaxed fractional coordinates put every atom within 0.03 Å of its measured place.", "Measured: volume 39.25 Å³/atom (diffraction)."], "structure": {"cell": {"a": 8.778, "c": 16.511}, "sites": [["Sr", "4c", 0, 0, 0], ["Sr", "16l", 0.1772, 0.6772, 0.1446], ["In", "4a", 0, 0, 0.25], ["In", "8h", 0.3865, 0.8865, 0]], "relaxed_in": "r²SCAN", "before_relaxation": {"source": "a measured one from the Crystallography Open Database", "space_group": "I4/mcm", "cell": {"a": 8.744, "c": 16.429}, "sites": [["Sr", "4c", 0, 0, 0], ["Sr", "16l", 0.1753, 0.6753, 0.1456], ["In", "4a", 0, 0, 0.25], ["In", "8h", 0.385, 0.885, 0]]}}, "notes_on_the_results": {"notes": ["The relaxed crystal is itself among the listed phases, one from the Materials Project, and the Materials Project or the COD lists a sample in its space group.", "DFT often gives a metal weak moments that the real one lacks, so this one's may not be real."]}, "run_times": {"relaxation_and_ground_state": ["r²SCAN single point, 2 runs (16 atoms): 11 s (75 k-points, light settings) and 19 s (16 k-points, spin-polarised) on 4 vCPUs (AMD EPYC).", "r²SCAN single point, 8 runs (spin-polarised, light settings): from 10 s (16 atoms, 75 k-points) to 77 s (32 atoms, 32 k-points) on 16 vCPUs (AMD EPYC), summing to 4.2 min.", "r²SCAN relaxation, 3 runs (16 atoms): from 15 s (147 k-points, 3 steps) to 32 s (75 k-points, spin-polarised, 5 steps) on 16 vCPUs (AMD EPYC), summing to 75 s.", "r²SCAN single point with band energies (16 atoms, 147 k-points, bands at 61 k-points, spin-polarised): 33 s on 16 vCPUs (AMD EPYC).", "Together these used 97 vCPU-minutes."]}}